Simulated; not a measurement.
{"formula": "DySBr", "space_group": "Pmmn", "property": "Bader charges", "method": {"name": "r²SCAN+rVV10, with Bader's analysis of the density", "program": "our DFT code", "known_error": "In our tests on ten compounds of lanthanides with 4f in the core, our DFT code's charge on the lanthanide was 0.03 to 0.08 e higher than VASP's, and no other element's differed by more."}, "notes": ["A Bader charge is not an oxidation state: in a salt it's usually smaller, and in an alloy it also counts how the atoms share the space.", "Our own script averages the atoms' charges, and gives any maximum of the density on a bond between two like atoms of a non-metal or metalloid to those atoms.", "The remaining notes are on the crystal's structure and ground state.", "Dy is calculated as trivalent, with its 4f electrons held in the core, so their moment and levels are left out. Its PAW file is pslibrary's, regenerated with an added f projector that was set by agreement with VASP.", "The gap in r²SCAN+rVV10 is usually too narrow, but the 4f levels that are left out, above all Pr's and Tb's, can really lie inside a wide gap, and make the real one narrower still."], "structure": {"origin_choice": 2, "cell": {"a": 4.049, "b": 5.351, "c": 7.995}, "sites": [["Dy", "2a", 0.25, 0.25, 0.1414], ["S", "2b", 0.25, 0.75, 0.0886], ["Br", "2b", 0.25, 0.75, 0.6163]], "relaxed_in": "r²SCAN+rVV10", "starting_structure": "a calculated one from the Materials Project"}, "values": {"mean_charges_e": {"Dy": 1.99, "S": -1.31, "Br": -0.69}, "mean_basin_volumes_Å3": {"Dy": 15.8, "S": 31.3, "Br": 39.1}}, "ground_state": {"method": "r²SCAN+rVV10", "program": "our DFT code", "energy_above_hull_meV_per_atom": 0, "magnetic_order_without_4f_moments": "none"}, "run_times": {"this_property": ["Our DFT code, r²SCAN+rVV10 single point with Bader charges (6 atoms, 240 k-points): 15 s on 4 vCPUs (AMD EPYC)."]}}